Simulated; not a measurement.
{"formula": "LaMgIrO6", "space_group": "P312", "property": "a calculation that gave no result", "of": {"calculation": "magnetocrystalline anisotropy", "settings": {"functional": "r2SCAN", "self-consistent": false}}, "method": {"name": "magnetocrystalline anisotropy, for the crystal as relaxed in r²SCAN", "program": "dft"}, "notes": ["The remaining notes are on the crystal's structure and ground state.", "Without a U, r²SCAN can turn an insulating oxide or halide with moments into a metal.", "The magnetic orders were compared without spin–orbit coupling, which is strong on Ir, and can change which is lowest.", "r²SCAN can give a metal moments that are too large, or that the real one lacks, and can choose the wrong order."], "caution": "The crystal's structure or ground state is in some doubt; see the notes after the results.", "structure": {"cell": {"a": 5.208, "c": 5.134}, "sites": [["La", "1a", 0, 0, 0], ["Mg", "1d", "1/3", "2/3", 0.5], ["Ir", "1f", "2/3", "1/3", 0.5], ["O", "6l", 0.3792, 0.0237, 0.7096]], "relaxed_in": "r²SCAN", "starting_structure": "a calculated one from the Alexandria database"}, "ground_state": {"method": "r²SCAN", "program": "dft", "energy_above_hull_meV_per_atom": 76, "magnetic_order": "ferromagnetic"}, "notes_on_the_results": {"notes": ["The anisotropy is not settled, since the spins' response to spin–orbit coupling could not be solved.", "The remaining notes are on the crystal's structure and ground state.", "The Ir ions lie on a symmetry axis and, by a rough count from the net moment, may have their d level partly filled. Uniform strains that split it led to no clearly lower state, but no run started from a Jahn–Teller distortion that alternates from ion to ion. So r²SCAN could have missed a gap that needs such a distortion, or an order of the orbitals or charges."]}, "run_times": {"this_calculation": ["r²SCAN single point with force-theorem magnetic anisotropy, stopped by an error (9 atoms, 392 k-points, spin-polarised): 51 s on 16 vCPUs (AMD EPYC)."]}}